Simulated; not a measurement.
{"formula": "Rb2BaMo2O8", "space_group": "R-3m", "property": "relaxed structure and formation energy", "method": {"name": "r²SCAN", "program": "dft", "known_error": "On oxides and halides in our tests, it missed measured formation enthalpies by 0.07 eV per atom and volumes by 1% on average. Its competing phases and elements may have used any of our builds. Put on one zero, their energies agreed within 0.13 meV per atom in nine of ten, but about one magnetic run in fifty ended in another state."}, "notes": ["The hull is built from a list of measured and predicted phases of these elements, in the same method. Most of those were relaxed by a learned potential and then loosely by DFT, which in a few left the potential's cell as it was.", "In our tests the cohesive energies of 22 transition metals missed by 0.4 eV per atom on average, and a compound carries its elements' errors in proportion.", "A label such as O1 counts that element's sites, in the structure's order.", "The formation energy is relative to bcc Rb, bcc Ba, bcc Mo and O₂ molecules.", "Our list of phases has no other structure of this formula, so none was compared.", "In a wide-gap oxide of Ti, V, Nb, Ta, Mo or W, the gap in r²SCAN is typically 0 to 15% below the measured edge of absorption, by our tests."], "caution": "Some of these results are doubtful; see the notes after them.", "structure": {"cell": {"a": 6.072, "c": 22.213}, "sites": [["Rb", "6c", 0, 0, 0.1965], ["Ba", "3a", 0, 0, 0], ["Mo", "6c", 0, 0, 0.4013], ["O", "6c", 0, 0, 0.3221], ["O", "18h", 0.1597, 0.8403, 0.5733]], "relaxed_in": "r²SCAN", "before_relaxation": {"source": "a calculated one from the Materials Cloud three-dimensional crystals database, as copied in the data set Massive Atomic Diversity", "space_group": "R-3m", "cell": {"a": 6.047, "c": 22.08}, "sites": [["Rb", "6c", 0, 0, 0.1965], ["Ba", "3a", 0, 0, 0], ["Mo", "6c", 0, 0, 0.401], ["O", "6c", 0, 0, 0.3212], ["O", "18h", 0.1607, 0.8393, 0.5734]]}}, "values": {"formation_energy_eV_per_atom": -2.506, "energy_above_hull_meV_per_atom": 0, "cohesive_energy_eV_per_atom": 5.39, "band_gap_eV": 4.94, "gap_is_direct": false, "least_direct_gap_eV": 5.06, "density_g_per_cm3": 4.41, "volume_Å3_per_atom": 18.18, "magnetic_order": "none", "dimensions_of_bonding": 3, "is_polar": false, "nearest_neighbours_Å": {"Mo–O": 1.76, "Ba–O": 2.76, "Rb–O": 2.79}, "neighbours": {"Rb": "10 O (1 at 2.79, 3 at 2.93 and 6 at 3.19 Å)", "Ba": "12 O (6 at 2.76 and 6 at 3.51 Å) [distorted BaO₁₂ icosahedron]", "Mo": "4 O (1 at 1.76 and 3 at 1.77 Å) [MoO₄ tetrahedron]", "O1": "1 Mo at 1.76 Å, 1 Rb at 2.79 Å and 3 Ba at 3.51 Å", "O2": "1 Mo at 1.77 Å, 1 Ba at 2.76 Å and 3 Rb (1 at 2.93 and 2 at 3.19 Å)"}, "shortest_distances_of_other_pairs_Å": {"Rb–Rb": 3.75, "Ba–Mo": 3.82, "Rb–Mo": 3.82}, "lowest_mixture_of_other_formulas": [{"formula": "Rb2MoO4", "space_group": "C2/m", "share_of_atoms": 0.538, "formation_energy_eV_per_atom": -2.275, "structure_is_from": "the Materials Project"}, {"formula": "BaMoO4", "space_group": "I4_1/a", "share_of_atoms": 0.462, "formation_energy_eV_per_atom": -2.761, "structure_is_from": "the Materials Project"}], "energy_above_that_mixture_meV_per_atom": -7}, "measured": ["Measured: optical gap 4.4 eV (UV/Vis-NIR absorption edge)."], "notes_on_the_results": {"notes": ["A learned potential took the relaxation's first steps, and DFT finished it. Its relaxation looked for no distortion of lower symmetry, except any that an order of spins or orbitals brings. A separate calculation of its harmonic phonons, in the same method, gave an imaginary mode. That may mean that the crystal would distort at 0 K. These values are for the structure as given.", "Through its 12 O, Ba shares edges with 6 Ba and 6 Mo. Through its 4 O, Mo shares edges with 3 Ba. That count leaves out Rb.", "The relaxed crystal is itself among the listed phases, one from our own calculations.", "No moments survive from a start with parallel spins.", "The band gap is indirect, from Γ to the zone-boundary point k = (0.5, 0, 0.5). The least direct gap lies at the zone-boundary point k = (0.5, 0, 0.5). Here k is in the reciprocal axes of the conventional cell."]}, "run_times": {"relaxation_and_ground_state": ["r²SCAN single point, 2 runs (13 atoms): 9 s (49 k-points, spin-polarised) and 11 s (196 k-points) on 4 vCPUs (AMD EPYC).", "r²SCAN relaxation (13 atoms, 49 k-points, 4 steps): 9 s on 4 vCPUs (AMD EPYC).", "r²SCAN single point with band energies, 3 runs (13 atoms, 49 k-points): from 7 s (bands at 20 k-points) to 11 s (bands at 49 k-points) on 4 vCPUs (AMD EPYC), summing to 28 s.", "Together these used 3.8 vCPU-minutes."]}}